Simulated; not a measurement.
{"formula": "BiMn7O12", "space_group": "Im-3", "property": "surface energy and work function", "of": {"face": "(1 1 0)", "terminations": ["2 O, with O at 0.22 Å, BiMn3 at 0.92 Å, O at 1.63 Å, 2 O at 1.85 Å, 2 O at 2.55 Å and Mn4O at 3.54 Å beneath it as cut", "2 O, with Mn4O at 0.99 Å beneath it as cut"]}, "method": {"name": "r²SCAN on a slab", "program": "dft", "known_error": "In our r²SCAN tests on four faces of Fe and Ni, work functions were 0.25 to 1.0 eV too low, and Fe's mean surface energy matched measurement; other magnets' are untested."}, "notes": ["The slab was started in the crystal's magnetic order, and no other was tried at the face.", "The surface stress is rough: in our test on one face of a metal, it went from 0.8 to 1.9 N/m with the mesh and the thickness.", "The moments are sizes, for each element's outermost atoms, however deep those lie. Each is within a sphere whose radius is about 0.4 of its atom's shortest bond, so a change in that bond at the face changes the value by that alone.", "The cut breaks 12.8 Mn–O (1.93 to 1.99 Å) and 7.7 Bi–O (2.65 Å) bonds per nm², for the two new faces together.", "The slab's two sides differ, so its energy and stress are their means, and any pair of numbers is in the order of the terminations.", "The slab's atoms weren't shaken in DFT, so any distortion that orders the orbitals at the face may have been missed. In our tests with a U on six faces whose ions have a choice of orbitals, shaking lowered two surface energies, by 12 and 23%.", "The slab is bare and stoichiometric. A learned potential (PET-OMat) chose its cut and starting positions, from which r²SCAN relaxed it, with its middle held. A reconstruction may have been missed, and no other thickness was tried.", "The values leave out spin–orbit coupling.", "The remaining notes are on the crystal's structure and ground state.", "Without a U, r²SCAN can turn an insulating oxide or halide with moments into a metal.", "r²SCAN can give a metal moments that are too large, or that the real one lacks, and can choose the wrong order.", "r²SCAN's large moments on Mn made several metals' volumes over 5% too large in our tests."], "caution": "Some of these results are doubtful; see the notes after them.", "values": {"mean_surface_energy_J_per_m2": 1.0, "work_function_eV": [4.9, 5.28], "mean_tensile_surface_stress_averaged_over_directions_N_per_m": 2.8, "outer_atoms_move_out_from_slab_middle_A": [{"O": -0.1}, {"O": -0.21}], "moment_within_spheres_of_topmost_atoms_μB": [{"Mn": 3.23}, {"Mn": {"least": 3.15, "greatest": 3.64}}], "their_moment_within_spheres_in_the_crystal_μB": [{"Mn": 3.39}, {"Mn": 3.4}]}, "structure": {"cell": {"a": 7.443}, "sites": [["Bi", "2a", 0, 0, 0], ["Mn", "6b", 0, 0.5, 0.5], ["Mn", "8c", 0.25, 0.25, 0.25], ["O", "24g", 0, 0.1757, 0.3091]], "relaxed_in": "r²SCAN", "starting_structure": "a calculated one from the Materials Project", "slab": {"atoms": 40, "thickness_A": 10.5, "surface_cell": {"a": 6.45, "b": 6.45, "gamma": 109.5}}}, "ground_state": {"method": "r²SCAN", "program": "dft", "energy_above_hull_meV_per_atom": 32, "magnetic_order": "ferromagnetic"}, "notes_on_the_results": {"notes": ["Relaxing forms new Mn–O bonds of 2.14 Å in place of severed ones.", "In r²SCAN+U (U = 1.7 eV on Mn) the crystal is a metal. Here it's relaxed and cut without the U, which our slabs keep only for closed shells, or for magnets with a clear gap. The slab's d or f electrons may still have settled in other orbitals than the crystal's, which isn't checked directly.", "The remaining notes are on the crystal's structure and ground state.", "The crystal's relaxation began in space group C2/m with 20 atoms in the primitive cell, and ended within 0.03 Å of the higher symmetry of space group Im-3."]}, "run_times": {"this_property": ["The learned potential PET-OMat, first guess at the structure, which DFT may not use (20 atoms): 8 s on 4 vCPUs (Intel Xeon).", "The learned potential PET-OMat, screening and relaxations of candidate slabs, 4 runs: from 2.0 min (at most 96 atoms, 1 face) to 4.5 min (at most 145 atoms, 5 faces) on 16 vCPUs (AMD EPYC), summing to 12 min.", "r²SCAN relaxation in a fixed cell, 4 runs (spin-polarised, cell with vacuum): from 2.4 min (40 atoms, 36 k-points, 6 steps) to 5.7 min (80 atoms, 24 k-points, 7 steps) on 16 vCPUs (AMD EPYC), summing to 15 min.", "r²SCAN single point, 7 runs (spin-polarised): from 2.3 min (20 atoms, 1,053 k-points) to 9.4 min (80 atoms, 54 k-points, cell with vacuum) on 16 vCPUs (AMD EPYC), summing to 30 min.", "Together these used 15 vCPU-hours.", "These runs were for 4 cuts of its faces together."]}}